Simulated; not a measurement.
{"formula": "KCaCuCl4", "space_group": "P2_1/m", "property": "spin–orbit splittings at the band edges", "method": {"name": "r²SCAN with spin–orbit coupling", "program": "dft", "known_error": "In our tests on 11 semiconductors with no atom heavier than tellurium, r²SCAN's split-off energies were typically 5% under the measured ones (in Carrier and Wei, arXiv:cond-mat/0403409), while its gaps are usually too narrow, and its spin splittings have had only one test against measurement (Sakano et al., arXiv:1205.3005)."}, "notes": ["The bands, and so the gap, were made self-consistent with spin–orbit coupling, with no atom moved.", "The crystal has an inversion, which with time reversal keeps every level twofold, so no band's spins are split.", "Coordinates of k are in the reciprocal axes of the conventional cell.", "The remaining notes are on the crystal's structure and ground state.", "r²SCAN binds monovalent Cu in halides too weakly against divalent Cu and the metal, by 0.3 to 0.5 eV for each Cu atom in our tests against measurement. So it makes the real CuCl, CuBr and CuI unstable, and halides with less Cu too stable.", "r²SCAN+rVV10 puts Cu's and Ag's filled d levels too high, so such a compound's gap is typically 1 to 2 eV too narrow, and can close."], "values": {"r²SCAN_gap_without_the_coupling_eV": 3.22, "r²SCAN_gap_with_the_coupling_eV": 3.21, "valence_top_at": "zone-boundary point k = (0.5, 0, 0)", "conduction_bottom_at": "Γ", "valence_spin_splitting_meV": 0, "valence_spin_splitting_coefficient_α_eV_Å": 0, "conduction_spin_splitting_meV": 0, "conduction_spin_splitting_coefficient_α_eV_Å": 0}, "structure": {"cell": {"a": 6.379, "b": 6.727, "c": 8.389, "beta": 108.98}, "sites": [["K", "2e", 0.2306, 0.25, 0.053], ["Ca", "2e", 0.2276, 0.25, 0.5562], ["Cu", "2e", 0.7657, 0.25, 0.6789], ["Cl", "2e", 0.5435, 0.25, 0.4056], ["Cl", "2e", 0.5733, 0.25, 0.861], ["Cl", "4f", 0.0198, 0.5077, 0.7175]], "relaxed_in": "r²SCAN+rVV10", "starting_structure": "a calculated one from the Alexandria database"}, "ground_state": {"method": "r²SCAN+rVV10", "program": "dft", "energy_above_hull_meV_per_atom": 44, "magnetic_order": "none"}, "notes_on_the_results": {"notes": ["Without the coupling, neither edge is a threefold level that lies clear of the other bands, so no split-off energy is given."]}, "run_times": {"this_property": ["r²SCAN single point (14 atoms, 30 k-points): 12 s on 4 vCPUs (Intel Xeon).", "r²SCAN single point (14 atoms, 120 k-points): 14 s on 16 vCPUs (Intel Xeon).", "r²SCAN single point with band energies (14 atoms, 30 k-points, bands at 86 k-points): 14 s on 16 vCPUs (Intel Xeon).", "r²SCAN single point with band energies (14 atoms, 30 k-points, bands at 27 k-points): 20 s on 4 vCPUs (Intel Xeon).", "r²SCAN+SOC single point with band energies (14 atoms, 30 k-points, with a search for the band edges over many further k-points): 20 s on 16 vCPUs (Intel Xeon).", "Together these used 15 vCPU-minutes."]}}